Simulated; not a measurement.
{"formula": "NaCdZn2F7", "space_group": "Imma", "property": "orbital make-up of the electronic states", "method": {"name": "r²SCAN, with Löwdin's projections of the states", "program": "our DFT code", "known_error": "In our tests on 61 crystals, our DFT code and VASP agreed within 0.05 eV on a centre and 1 point on a share nine times in ten, but another choice of orbitals often changes a share by 10 to 60% of itself, and typically moves a centre by 0.1 eV, or by 0.3 for an early metal's d and 0.7 for a metal's p."}, "notes": ["Our DFT code projects the states on free atoms' orbitals, made orthogonal by Löwdin's method, and our own script averages over energy, so counts and shares are approximate.", "A shell's centre is the mean energy of the middle 80% of its filled states, over all its element's atoms, and its marks are the means around their 10% and 90% points. Its count includes its share of the bonds, so a formally empty shell has one too.", "What a shell has below the lowest energy that is counted, as in the 2s bands of N, O and F, is left out, so its count can be short.", "In our tests against measurement (in arXiv:1505.05245 and arXiv:2007.11150), r²SCAN put the d states of Zn and Cd 1.6 to 3.2 eV too high.", "Energies are from the valence-band top, and states are counted down to −12 eV, or −17 for Cd 4d and Zn 3d. A shell may have gaps between its marks, so its centre is a mean and needn't be a level. Weight in a distant band can pull a mark far out, and the centre too.", "The shares of the highest filled and the lowest empty state are means over any states that are degenerate with them. Those within 0.3 eV can differ, since a flatter band nearby can outweigh that state.", "The remaining notes are on the crystal's structure and ground state.", "The gap of a halide in r²SCAN is typically 25 to 35% too narrow, by our tests."], "caution": "Some of these results are doubtful; see the notes after them.", "values": {"filled_shells": {"Cd 4d": {"electrons_per_atom": 10.0, "centre_eV": -6.24, "lower_mark_eV": -6.7, "upper_mark_eV": -4.1}, "Zn 3d": {"electrons_per_atom": 10.0, "centre_eV": -3.19, "lower_mark_eV": -4.9, "upper_mark_eV": -1.0}, "F 2p": {"electrons_per_atom": 5.8, "centre_eV": -3.1, "lower_mark_eV": -5.3, "upper_mark_eV": -1.3}}, "shares_within_0.3_eV_of_the_valence_band_top_percent": {"F 2p": 59, "Zn 3d": 41, "the rest": 1}, "shares_within_0.3_eV_of_the_conduction_band_bottom_percent": {"F 2p": 5, "the rest": 94}, "shares_of_the_highest_filled_state_percent": {"F 2p": 59, "Zn 3d": 40, "the rest": 1}, "shares_of_the_lowest_empty_state_percent": {"F 2p": 3, "the rest": 96}}, "structure": {"cell": {"a": 7.209, "b": 7.341, "c": 10.315}, "sites": [["Na", "4c", 0.25, 0.25, 0.25], ["Cd", "4a", 0, 0, 0], ["Zn", "4b", 0, 0, 0.5], ["Zn", "4d", 0.25, 0.25, 0.75], ["F", "4e", 0, 0.25, 0.1158], ["F", "4e", 0, 0.25, 0.4234], ["F", "4e", 0, 0.25, 0.8361], ["F", "16j", 0.2159, 0.0442, 0.6227]], "relaxed_in": "r²SCAN", "starting_structure": "a calculated one from the Materials Project"}, "ground_state": {"method": "r²SCAN", "program": "our DFT code", "energy_above_hull_meV_per_atom": 13, "magnetic_order": "none"}, "notes_on_the_results": {"notes": ["The rest of the states lies in shells that aren't named, such as most elements' outer s, or in no orbital, as between the atoms. At the conduction-band bottom it is so large that the named shells are a poor description. Most metals' empty p shells aren't projected on, so their neighbours' counts and shares take in part of that weight."]}, "run_times": {"this_property": ["Our DFT code, r²SCAN single point with density of states (22 atoms, 5×5×5 k-mesh, 11×11×11 k-mesh for the density of states): 49 s on 16 vCPUs (Intel Xeon)."]}}